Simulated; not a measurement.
{"material": "amorphous Si₇₆Mg₂₄ oxide", "family": "silicate glasses and oxynitrides", "design": {"base": "Si", "second": "Mg", "second_percent": 24, "third": null, "third_percent": 0, "fourth": null, "fourth_percent": 0, "nitrogen": 0}, "nominal_atomic_percent": {"Mg": 8.7, "O": 63.77, "Si": 27.54}, "method": "One cell of this glass, which learned potentials quenched from the melt and DFT then relaxed. One cell's values scatter about the glass's. Springs kept the hot anions from pairing. So fast a quench leaves more disorder than a real glass has, and the composition may really crystallise or unmix. VASP then calculated the cells in r²SCAN+rVV10 at one k-point, without spin. A cell counts as relaxed if no force is over 0.15 eV/Å. A learned potential proposes how the ions follow a strain or a field, and directions in which it slides are pinned. That can leave one cell's modulus a fifth too high. The moduli are Voigt's averages, an upper bound. Neighbours are counted within 1.32 times the cation's usual distance to its three nearest anions, and their means are over the cations. The mean bond length averages each kind of bond's median. The formation energy is from the elements' crystals and molecules, whose runs had their own cutoff and k-meshes, with no correction. The electrons' responses are plain r²SCAN's. The spectrum is of independent electrons on a finer mesh, with the empty bands raised by HSE06's shift. Tauc's line is fitted where α is 30,000 to 200,000 per cm, and no gap is given where it ends well below the cells' lowest transitions. The index is at 633 nm, from ε∞ in a finite field, with that spectrum's dispersion.", "check_against_measurements": {"summary": "Against measurements on dense films and bulk glasses of oxides and oxynitrides, this method's mean error, and its root-mean-square error in a change, were: density 1% low and 5% (45 cases); Young's modulus 18% low and 21% (29 cases); index 1% high and 3% (34 cases); dielectric constant κ 3% low and 37% (76 cases); Tauc gap 13% low and 23% (31 cases, and 1 with no value). Over amorphous materials of all sorts, they were 1% high and 2% for 50 bond lengths, and 1% high and 13% for 53 coordination numbers. No formation energy or thermal conductivity was compared.", "properties": {"density": {"bar": "met", "least_change_taken_as_resolved": "12%"}, "Young's modulus": {"bar": "missed, with an error in a change of 21% (23% among films), against a bar of 11% and 64% for predicting no change", "least_change_taken_as_resolved": "26%"}, "refractive index": {"bar": "missed, with an error in a change of 4.1% among films, against a bar of 3.5% and 19% for predicting no change", "least_change_taken_as_resolved": "7%"}, "dielectric constant κ": {"bar": "missed, with an error in a change of 37% (45% among films), against a bar of 15% and 90% for predicting no change", "least_change_taken_as_resolved": "45%"}, "Tauc gap": {"bar": "missed, with an error in a change of 23%, against a bar of 9% and 39% for predicting no change", "least_change_taken_as_resolved": "26%"}, "mean bond length": {"bar": "missed, with an error in a change of 2.7% among films, against a bar of 2% and 22% for predicting no change", "least_change_taken_as_resolved": "4%"}, "mean coordination number": {"bar": "missed, with an error in a change of 13% (15% among films), against a bar of 10% and 69% for predicting no change", "least_change_taken_as_resolved": "17%"}}}, "atoms_in_the_cell": {"Mg": 9, "O": 65, "Si": 28}, "density_g_per_cm3": 2.495, "youngs_modulus_gpa": 71.066, "mean_coordination": 4.027, "mean_bond_length_angstrom": 1.715, "formation_energy_ev_per_atom": -2.952, "static_dielectric_constant": 5.41, "refractive_index": 1.528, "tauc_gap_ev": 6.355, "bulk_modulus_gpa": 50.497, "shear_modulus_gpa": 28.08, "electronic_dielectric_constant": 2.308, "hse06_gap_between_levels_at_gamma_ev": 5.894, "failures": [], "structure_from_the_learned_potential": {"cubic_cell_side_angstrom": 11.095, "positions_angstrom": {"Mg": [[3.43, 10.851, 7.326], [7.815, 9.744, 9.197], [2.719, 9.412, 4.814], [1.159, 5.248, 8.693], [10.046, 0.29, 9.553], [10.337, 3.134, 10.362], [2.631, 9.689, 11.019], [5.956, 8.179, 0.503], [2.851, 7.688, 1.891]], "O": [[6.474, 7.141, 7.578], [2.096, 6.047, 1.591], [11.043, 1.937, 8.915], [2.532, 6.016, 9.712], [0.299, 8.231, 8.39], [6.948, 11.034, 6.057], [1.43, 3.798, 2.717], [10.753, 1.407, 5.009], [3.324, 5.071, 4.083], [3.984, 7.953, 8.661], [6.121, 1.975, 7.932], [3.141, 7.745, 3.873], [10.774, 10.253, 6.638], [9.899, 1.424, 0.072], [2.148, 9.457, 6.75], [5.41, 6.647, 3.248], [3.721, 10.368, 9.5], [6.993, 6.614, 0.709], [9.675, 1.988, 2.619], [4.641, 1.949, 0.19], [10.625, 8.608, 2.789], [0.832, 10.226, 4.244], [7.151, 2.199, 10.264], [5.282, 10.007, 7.595], [5.307, 6.076, 9.743], [0.243, 4.55, 0.434], [7.121, 6.232, 5.127], [2.125, 2.895, 5.051], [0.974, 10.74, 8.787], [3.921, 7.848, 0.161], [0.016, 11.055, 1.853], [6.822, 10.885, 3.573], [8.826, 4.727, 0.35], [4.229, 10.553, 5.417], [1.786, 3.921, 7.531], [2.204, 1.363, 7.321], [7.528, 5.077, 2.733], [9.668, 5.131, 6.69], [9.203, 10.483, 4.626], [9.8, 3.889, 4.415], [5.861, 4.589, 7.659], [0.919, 8.896, 10.888], [6.654, 1.455, 1.646], [10.299, 6.91, 10.502], [8.53, 10.822, 1.577], [9.598, 9.436, 9.82], [8.069, 7.632, 3.111], [8.536, 3.081, 8.176], [4.597, 6.583, 5.778], [7.951, 5.532, 8.828], [2.339, 1.582, 9.993], [4.149, 3.334, 9.196], [8.259, 0.466, 8.689], [0.85, 5.156, 5.044], [9.945, 6.631, 4.545], [6.186, 9.02, 9.794], [4.138, 2.894, 6.608], [8.199, 1.818, 4.766], [2.674, 3.681, 0.371], [5.997, 9.893, 1.304], [10.101, 6.277, 1.975], [6.284, 3.972, 0.762], [10.423, 4.648, 9.091], [6.163, 8.643, 5.468], [2.113, 9.499, 2.06]], "Si": [[4.818, 9.299, 9.003], [9.13, 4.613, 8.148], [2.515, 2.889, 6.615], [3.446, 2.673, 10.492], [0.808, 9.562, 7.606], [7.539, 1.904, 8.721], [1.922, 4.259, 4.192], [5.072, 3.209, 7.871], [3.834, 6.866, 9.881], [10.139, 5.715, 0.483], [4.075, 6.492, 4.241], [9.755, 0.788, 1.526], [9.635, 2.32, 4.196], [10.687, 10.881, 5.151], [10.326, 5.201, 5.202], [6.182, 2.395, 0.448], [10.834, 8.376, 9.989], [6.378, 5.835, 8.555], [1.357, 1.263, 8.749], [6.103, 7.124, 6.018], [6.93, 10.965, 1.951], [7.81, 0.248, 4.736], [7.367, 5.135, 1.086], [7.028, 6.409, 3.501], [9.679, 7.34, 3.107], [5.647, 10.075, 5.992], [1.691, 4.582, 1.296], [0.629, 9.786, 2.603]]}}, "structure_relaxed_by_dft": {"cubic_cell_side_angstrom": 11.083, "positions_angstrom": {"Mg": [[3.432, 10.845, 7.324], [7.803, 9.723, 9.133], [2.718, 9.411, 4.818], [1.155, 5.239, 8.686], [10.022, 0.287, 9.543], [10.311, 3.126, 10.361], [2.627, 9.674, 11.025], [5.961, 8.168, 0.504], [2.863, 7.678, 1.907]], "O": [[6.482, 7.139, 7.575], [2.082, 6.053, 1.588], [11.01, 1.933, 8.904], [2.525, 6.001, 9.708], [0.3, 8.214, 8.384], [6.955, 11.004, 6.07], [1.421, 3.794, 2.704], [10.744, 1.409, 5.017], [3.32, 5.055, 4.079], [3.985, 7.938, 8.655], [6.106, 1.971, 7.902], [3.138, 7.736, 3.891], [10.761, 10.233, 6.633], [9.87, 1.417, 0.075], [2.157, 9.444, 6.749], [5.396, 6.625, 3.25], [3.71, 10.357, 9.495], [7.002, 6.604, 0.709], [9.648, 1.983, 2.626], [4.642, 1.942, 0.174], [10.618, 8.603, 2.775], [0.835, 10.209, 4.24], [7.146, 2.219, 10.231], [5.277, 9.986, 7.59], [5.305, 6.063, 9.741], [0.248, 4.54, 0.426], [7.123, 6.229, 5.12], [2.105, 2.881, 5.035], [0.97, 10.73, 8.777], [3.921, 7.84, 0.165], [0.024, 11.054, 1.856], [6.808, 10.891, 3.58], [8.821, 4.705, 0.35], [4.223, 10.559, 5.419], [1.77, 3.909, 7.524], [2.189, 1.357, 7.303], [7.527, 5.065, 2.732], [9.667, 5.145, 6.687], [9.195, 10.474, 4.613], [9.794, 3.893, 4.415], [5.857, 4.594, 7.638], [0.9, 8.91, 10.884], [6.666, 1.446, 1.626], [10.288, 6.902, 10.493], [8.525, 10.79, 1.595], [9.574, 9.421, 9.791], [8.058, 7.628, 3.098], [8.526, 3.076, 8.138], [4.596, 6.557, 5.789], [7.946, 5.517, 8.83], [2.329, 1.606, 9.969], [4.151, 3.34, 9.174], [8.244, 0.464, 8.667], [0.857, 5.164, 5.032], [9.941, 6.64, 4.539], [6.186, 9.009, 9.793], [4.121, 2.898, 6.586], [8.189, 1.824, 4.786], [2.692, 3.69, 0.372], [5.978, 9.871, 1.324], [10.089, 6.262, 1.975], [6.274, 3.966, 0.763], [10.412, 4.638, 9.09], [6.142, 8.63, 5.454], [2.125, 9.49, 2.056]], "Si": [[4.815, 9.288, 9.002], [9.126, 4.607, 8.136], [2.496, 2.88, 6.6], [3.45, 2.681, 10.472], [0.812, 9.546, 7.601], [7.527, 1.903, 8.689], [1.914, 4.249, 4.179], [5.065, 3.213, 7.841], [3.83, 6.851, 9.876], [10.131, 5.703, 0.48], [4.068, 6.475, 4.252], [9.738, 0.783, 1.533], [9.622, 2.324, 4.203], [10.678, 10.868, 5.147], [10.319, 5.209, 5.196], [6.183, 2.39, 0.435], [10.813, 8.368, 9.978], [6.377, 5.83, 8.55], [1.342, 1.27, 8.733], [6.102, 7.114, 6.016], [6.923, 10.946, 1.958], [7.801, 0.253, 4.744], [7.366, 5.12, 1.084], [7.02, 6.401, 3.492], [9.67, 7.338, 3.096], [5.64, 10.065, 5.986], [1.692, 4.581, 1.286], [0.637, 9.779, 2.595]]}}, "run_times": ["melt and quench on the learned potential PET-MAD-S 1.6 (with VASP's single points, to correct its pressure), 6 runs (99 to 102 atoms): 4,690 to 7,009 s each on 4 vCPUs (AMD EPYC).", "r²SCAN+rVV10 relaxation in VASP, 6 runs (99 to 102 atoms): 214 to 910 s each on 16 vCPUs (AMD EPYC, Intel Xeon).", "r²SCAN response to a field in VASP, 4 runs (100 to 102 atoms): 671 to 860 s each on 16 vCPUs (Intel Xeon).", "r²SCAN+rVV10 force constants in VASP, 4 runs (100 to 102 atoms): 376 to 651 s each on 16 vCPUs (AMD EPYC, Intel Xeon).", "r²SCAN+rVV10 elastic constants in VASP, 6 runs (99 to 102 atoms): 599 to 1,006 s each on 16 vCPUs (AMD EPYC, Intel Xeon).", "HSE06 levels in VASP, 4 runs (100 to 102 atoms): 124 to 353 s each on 16 vCPUs (AMD EPYC, Intel Xeon).", "r²SCAN optical spectrum in VASP, 4 runs (100 to 102 atoms): 327 to 586 s each on 16 vCPUs (AMD EPYC, Intel Xeon).", "r²SCAN response to a field in VASP (again, by damped steps, as the Born charges had missed their sum rule), 3 runs (100 to 102 atoms): 1,898 to 2,215 s each on 16 vCPUs (AMD EPYC)."]}